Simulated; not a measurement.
{"formula": "Sr5MgIn4", "space_group": "P4/mmm", "property": "optical response and colour of a metal", "method": {"name": "r²SCAN", "program": "dft", "known_error": "In our tests on 21 metals, its reflectance near 633 nm missed the measured one by 4 percentage points in the median, but by 19 to 28 in copper, TiN and AuAl₂, and in an earlier test by 38 in VN."}, "notes": ["The spectrum is that of independent particles, without local fields or spin–orbit coupling. The free electrons' damping isn't calculated, but taken as 0.1 eV. The transitions between bands are smeared by 0.1 eV, and their lifetimes, which would smooth peaks and dips, are left out.", "A reflectance is a flat surface's at normal incidence, and the colour is that of its mirror reflection in daylight. They and ε are means over polarisations. The film is free-standing and has that mean ε, and the sunlight is AM1.5G. The sphere is far smaller than the wavelength, and a value for a range is a mean over photon energy.", "The lowest plasmon is taken as the first energy at which ε₁ rises through zero with an ε₂ under 2, or under 5 if that zero is sharp. The strongest peak of energy loss can lie far higher. Over 8 eV ε₁ often grazes zero, so the plasmon can be many eV wide, and another zero could have counted. Its energy hasn't been tested against measurement."], "values": {"unscreened_plasma_energy_of_free_electrons_eV": 4.64, "least_unscreened_plasma_energy_over_polarisations_eV": 3.76, "polarisation_of_plasmon_and_onset": "across c", "lowest_plasmon_eV": 9.92, "interband_onset_eV": null, "reflectance_percent": {"450 nm": 60, "550 nm": 60, "633 nm": 60, "650 nm": 61}, "permittivity_at_633_nm": {"ε1": -6.9, "ε2": 12}, "interband_ε2": {"0.5 eV": 44, "0.75 eV": 33, "1 eV": 16, "1.25 eV": 17, "1.5 eV": 15, "2 eV": 11, "3 eV": 5.3, "5 eV": 3.7}, "plasmonic_quality_−ε1/ε2_at_633_nm": 0.59, "colour_CIELAB": {"L*": 82, "a*": 0, "b*": 1, "C*": 1}, "sunlight_absorbed_by_an_opaque_piece_percent": 34, "daylight_through_a_10_nm_film_percent": 37, "width_of_hyperbolic_range_eV": 0.0, "absorption_of_a_small_sphere_in_water_um2_per_um3": {"400 to 700 nm": 31, "700 to 1350 nm": 6.9}, "mean_interband_ε2_from_800_to_2500_nm": 23}, "structure": {"cell": {"a": 4.081, "c": 20.441}, "sites": [["Sr", "1a", 0, 0, 0], ["Sr", "2g", 0, 0, 0.1967], ["Sr", "2g", 0, 0, 0.3923], ["Mg", "1d", 0.5, 0.5, 0.5], ["In", "2h", 0.5, 0.5, 0.0978], ["In", "2h", 0.5, 0.5, 0.2966]], "relaxed_in": "r²SCAN", "starting_structure": "a calculated one from the Alexandria database"}, "ground_state": {"method": "r²SCAN", "program": "dft", "energy_above_hull_meV_per_atom": 38, "magnetic_order": "none"}, "notes_on_the_results": {"notes": ["The free electrons' plasma energy is 4.64 eV (5.0 across c and 3.8 along c). The plasmon is given for light polarised across c, where the crystal conducts best. With the transitions between bands, the lowest plasmon lies at 9.92 eV, where that polarisation's ε₁ rises through zero and ε₂, with the free electrons' part, is 0.29.", "Up to 8 eV, the mean ε₂ of the transitions between bands has a local peak of 1.7 at 7.5 eV. For light polarised across c, the ε₂ of the transitions between bands is already over 1 at 0.3 eV, the lowest energy that is looked at, so no onset is given. A clear window, in which it stays under 1 just above the plasmon, is looked for only where the plasmon lies under 5 eV.", "Between 0.5 and 5 eV, a small sphere of it in water absorbs with its most prominent peak at 3.72 eV, where its cross-section for each volume is 106 μm² per μm³ and ε is −2.8 + 3.2i for the polarisation that absorbs most. The sphere's plasmon needs ε₁ near −3.5 and a small ε₂."]}, "run_times": {"this_property": ["r²SCAN single point with independent-particle optics (10 atoms, 256 k-points, 128-point k-mesh for the optics, 177 bands, k·p interpolation between the k-points): 2.5 min on 4 vCPUs (AMD EPYC)."]}}